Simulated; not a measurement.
{"formula": "C2H4N4S", "space_group": "P2_1/c", "property": "electric field gradients and quadrupole couplings", "method": {"name": "r²SCAN+rVV10", "program": "dft", "known_error": "In our tests on 74 crystals, 83 quadrupole couplings of various elements lay typically 10% from the measured ones, and within 25% four times in five, though small ones can be far off."}, "notes": ["The gradients are for atoms at rest. Vzz is the tensor's principal value of largest size. A coupling is the size of eQVzz/h, for the isotope's tabulated quadrupole moment Q (Stone, IAEA, INDC(NDS)-0833, 2021). A site's number counts its element's sites in the structure's order.", "Our tests had no ²H, and no ¹⁴N in a molecule. Where water or a CH₃, NH₃ or NH₄ group turns, a measured coupling is an average, and can be far smaller.", "The remaining notes are on the crystal's structure and ground state.", "In a crystal of molecules, the gap in r²SCAN+rVV10 was typically 35 to 45% narrower than by G₀W₀ in our tests."], "caution": "Some of these results are doubtful; see the notes after them.", "structure": {"cell": {"a": 3.799, "b": 10.666, "c": 11.152, "beta": 107.19}, "sites": [["C", "4e", 0.0164, 0.1256, 0.3539], ["C", "4e", 0.3164, 0.5106, 0.3014], ["H", "4e", 0.193, 0.1047, 0.5437], ["H", "4e", 0.339, 0.2426, 0.4856], ["H", "4e", 0.3521, 0.6357, 0.7037], ["H", "4e", 0.347, 0.5881, 0.5549], ["N", "4e", 0.1753, 0.5204, 0.174], ["N", "4e", 0.1812, 0.1645, 0.4705], ["N", "4e", 0.2473, 0.599, 0.3743], ["N", "4e", 0.4856, 0.593, 0.6486], ["S", "4e", 0.0169, 0.2073, 0.2179]], "relaxed_in": "r²SCAN+rVV10", "starting_structure": "a measured one from the Crystallography Open Database"}, "values": {"sites": {"C1": {"Vzz_1e21_V_per_m2": 2.07, "asymmetry": 0.62}, "C2": {"Vzz_1e21_V_per_m2": 1.84, "asymmetry": 0.28}, "H1": {"Vzz_1e21_V_per_m2": 2.89, "asymmetry": 0.21, "isotope": "2H", "quadrupole_coupling_size_MHz": 0.2, "highest_NQR_line_MHz": 0.161}, "H2": {"Vzz_1e21_V_per_m2": 3.59, "asymmetry": 0.16, "isotope": "2H", "quadrupole_coupling_size_MHz": 0.248, "highest_NQR_line_MHz": 0.196}, "H3": {"Vzz_1e21_V_per_m2": 3.54, "asymmetry": 0.16, "isotope": "2H", "quadrupole_coupling_size_MHz": 0.245, "highest_NQR_line_MHz": 0.193}, "H4": {"Vzz_1e21_V_per_m2": 2.99, "asymmetry": 0.19, "isotope": "2H", "quadrupole_coupling_size_MHz": 0.207, "highest_NQR_line_MHz": 0.165}, "N1": {"Vzz_1e21_V_per_m2": 5.37, "asymmetry": 0.94, "Vzz_axis": "at 35° to its shortest bond (to C)", "isotope": "14N", "quadrupole_coupling_size_MHz": 2.66, "highest_NQR_line_MHz": 2.62}, "N2": {"Vzz_1e21_V_per_m2": -7.75, "asymmetry": 0.37, "Vzz_axis": "at 86° to the line to its nearest atom, an H", "isotope": "14N", "quadrupole_coupling_size_MHz": 3.83, "highest_NQR_line_MHz": 3.22}, "N3": {"Vzz_1e21_V_per_m2": 7.54, "asymmetry": 0.12, "Vzz_axis": "at 49° to its shortest bond (to C)", "isotope": "14N", "quadrupole_coupling_size_MHz": 3.72, "highest_NQR_line_MHz": 2.91}, "N4": {"Vzz_1e21_V_per_m2": -7.65, "asymmetry": 0.4, "Vzz_axis": "at 80° to the line to its nearest atom, an H", "isotope": "14N", "quadrupole_coupling_size_MHz": 3.78, "highest_NQR_line_MHz": 3.22}, "S": {"Vzz_1e21_V_per_m2": 22.4, "asymmetry": 0.88, "isotope": "33S", "quadrupole_coupling_size_MHz": 37.6, "highest_NQR_line_MHz": 21.1}}}, "ground_state": {"method": "r²SCAN+rVV10", "program": "dft", "energy_above_hull_meV_per_atom": 84, "magnetic_order": "none"}, "notes_on_the_results": {"notes": ["By Löwdin's projections, N2's p orbital along the axis of Vzz holds 1.66 electrons, and the two across it 1.29 each on average; N3's p orbital along the axis of Vzz holds 1.09 electrons, and the two across it 1.49 each on average; N4's p orbital along the axis of Vzz holds 1.69 electrons, and the two across it 1.28 each on average. These counts move charge from anions to cations, so they compare only between sites with like neighbours, and to about 0.03 electron. In our tests such counts followed large changes of a gradient, but not always those of about 10%.", "Where the asymmetry is near 1, Vzz's sign and axis say little."]}, "run_times": {"this_property": ["r²SCAN+rVV10 single point with electric field gradients (44 atoms, 90 k-points): 8 s on 16 vCPUs (AMD EPYC).", "r²SCAN+rVV10 single point (44 atoms, 90 k-points): 12 s on 16 vCPUs (AMD EPYC).", "Together these used 5.3 vCPU-minutes."]}}